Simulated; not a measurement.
{"formula": "Th4OsRhTe2", "space_group": "P2/m", "property": "Bader charges", "method": {"name": "r²SCAN+rVV10, with Bader's analysis of the density", "program": "our DFT code", "known_error": "In our tests on over 100 crystals, our DFT code's and VASP's mean charges of an element differed by 0.01 e in the median, and by about 0.3 e at most, in perchlorates, where our DFT code's match a calculation with all the electrons."}, "notes": ["A Bader charge is not an oxidation state: in a salt it's usually smaller, and in an alloy it also counts how the atoms share the space.", "Our own script averages the atoms' charges, and gives any maximum of the density on a bond between two like atoms of a non-metal or metalloid to those atoms.", "Electrons between the atoms, as in an electride, count as an atom's unless the density has a maximum there.", "The values leave out spin–orbit coupling."], "values": {"mean_charges_e": {"Th": 1.67, "Os": -2.23, "Rh": -1.99, "Te": -1.22}, "mean_basin_volumes_Å3": {"Th": 24.1, "Os": 30.0, "Rh": 28.4, "Te": 38.1}}, "structure": {"cell": {"a": 7.214, "b": 4.174, "c": 8.044, "beta": 107.43}, "sites": [["Th", "2m", 0.2627, 0, 0.8], ["Th", "2n", 0.2295, 0.5, 0.2], ["Os", "1a", 0, 0, 0], ["Rh", "1e", 0.5, 0.5, 0], ["Te", "1f", 0, 0.5, 0.5], ["Te", "1g", 0.5, 0, 0.5]], "relaxed_in": "r²SCAN+rVV10", "starting_structure": "a calculated one from the Alexandria database"}, "ground_state": {"method": "r²SCAN+rVV10", "program": "our DFT code", "energy_above_hull_meV_per_atom": 0, "magnetic_order": "none"}, "run_times": {"this_property": ["Our DFT code, r²SCAN+rVV10 single point with Bader charges (8 atoms, 384 k-points): 27 s on 16 vCPUs (Intel Xeon)."]}}